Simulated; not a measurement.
{"formula": "La2PdZn3Ge4", "space_group": "P-4m2", "property": "relaxed structure and formation energy", "method": {"name": "r²SCAN", "program": "dft", "known_error": "On alloys and other crystals with few anions or none in our tests, it missed measured formation enthalpies by 0.05 eV per atom and volumes by 1.5% on average. Its competing phases and elements may have used any of our builds. Put on one zero, their energies agreed within 0.13 meV per atom in nine of ten, but about one magnetic run in fifty ended in another state."}, "notes": ["A learned potential took the relaxation's first steps, and DFT finished it. No distortion of lower symmetry was looked for, except any that an order of spins or orbitals brings, so the crystal may be unstable against one.", "The hull is built from a list of measured and predicted phases of these elements, in the same method. Most of those were relaxed by a learned potential and then loosely by DFT, which in a few left the potential's cell as it was.", "In our tests the cohesive energies of 22 transition metals missed by 0.4 eV per atom on average, and a compound carries its elements' errors in proportion.", "The states at the Fermi level are averaged over about 0.1 eV.", "A label such as Zn1 counts that element's sites, in the structure's order.", "Our list of phases has no other structure of this formula, so none was compared."], "structure": {"cell": {"a": 4.345, "c": 10.381}, "sites": [["La", "2g", 0, 0.5, 0.2456], ["Pd", "1a", 0, 0, 0], ["Zn", "1b", 0.5, 0.5, 0], ["Zn", "2g", 0, 0.5, 0.6322], ["Ge", "1c", 0.5, 0.5, 0.5], ["Ge", "1d", 0, 0, 0.5], ["Ge", "2g", 0, 0.5, 0.8678]], "relaxed_in": "r²SCAN", "before_relaxation": {"source": "a calculated one from the Alexandria database", "space_group": "P-4m2", "cell": {"a": 4.344, "c": 10.566}, "sites": [["La", "2g", 0, 0.5, 0.2437], ["Pd", "1a", 0, 0, 0], ["Zn", "1b", 0.5, 0.5, 0], ["Zn", "2g", 0, 0.5, 0.6349], ["Ge", "1c", 0.5, 0.5, 0.5], ["Ge", "1d", 0, 0, 0.5], ["Ge", "2g", 0, 0.5, 0.8676]]}}, "values": {"formation_energy_eV_per_atom": -0.623, "energy_above_hull_meV_per_atom": 31, "cohesive_energy_eV_per_atom": 3.81, "band_gap_eV": 0.0, "states_at_fermi_level_per_eV_per_atom": 0.3, "unenhanced_sommerfeld_coefficient_mJ_per_K2_per_mol_of_atoms": 0.71, "density_g_per_cm3": 7.38, "volume_Å3_per_atom": 19.6, "magnetic_order": "none", "dimensions_of_bonding": 3, "is_polar": false, "nearest_neighbours_Å": {"Zn–Ge": 2.45, "Pd–Ge": 2.57, "La–Ge": 3.29}, "neighbours": {"La": "8 Ge (4 at 3.29 and 4 at 3.42 Å), 6 Zn (4 at 3.32 and 2 at 3.35 Å) and 2 Pd at 3.35 Å [1 more Ge at 3.92 Å]", "Pd": "4 Ge at 2.57 Å, 4 Zn at 3.07 Å and 4 La at 3.35 Å", "Zn1": "4 Ge at 2.57 Å, 4 Pd at 3.07 Å and 4 La at 3.35 Å", "Zn2": "5 Ge (1 at 2.45 and 4 at 2.57 Å) and 4 La at 3.32 Å", "Ge1 and Ge2": "4 Zn at 2.57 Å, 4 Ge at 3.07 Å and 4 La at 3.42 Å [distorted cuboctahedron]", "Ge3": "3 Zn (1 at 2.45 and 2 at 2.57 Å), 2 Pd at 2.57 Å and 4 La at 3.29 Å [1 more La at 3.92 Å]"}, "lowest_mixture_of_other_formulas": [{"formula": "LaPdZnGe2", "space_group": "I-4m2", "share_of_atoms": 0.5, "formation_energy_eV_per_atom": -0.77, "structure_is_from": "Alexandria"}, {"formula": "La2Zn6Ge3", "space_group": "P-62m", "share_of_atoms": 0.2, "formation_energy_eV_per_atom": -0.513, "structure_is_from": "the Materials Project"}, {"formula": "La2Zn3Ge6", "space_group": "Cmcm", "share_of_atoms": 0.2, "formation_energy_eV_per_atom": -0.484, "structure_is_from": "the Materials Project"}, {"formula": "La3Zn4Ge4", "space_group": "Immm", "share_of_atoms": 0.1, "formation_energy_eV_per_atom": -0.694, "structure_is_from": "OQMD"}], "energy_above_that_mixture_meV_per_atom": 31}, "notes_on_the_results": {"notes": ["The formation energy is relative to double hcp La, fcc Pd (ferromagnetic in r²SCAN, unlike the real metal; the moments lower that metal by about 10 meV per Pd atom), hcp Zn and diamond Ge.", "No lower state came from starting with parallel spins."]}, "run_times": {"relaxation_and_ground_state": ["The learned potential PET-MAD, first guess at the structure, which DFT may not use (10 atoms): 13 s on 4 vCPUs (AMD EPYC).", "r²SCAN single point, 5 runs (10 atoms): from 12 s (192 k-points, light settings) to 25 s (432 k-points) on 4 vCPUs (AMD EPYC), summing to 98 s.", "r²SCAN relaxation (10 atoms, 196 k-points, 6 steps): 32 s on 4 vCPUs (AMD EPYC).", "r²SCAN relaxation (10 atoms, 432 k-points, 5 steps): 13 s on 16 vCPUs (AMD EPYC).", "r²SCAN single point with band energies (10 atoms, 256 k-points, bands at 115 k-points): 14 s on 16 vCPUs (AMD EPYC).", "Together these used 17 vCPU-minutes."]}}